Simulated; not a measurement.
{"formula": "Y12Cu6Sn", "space_group": "Im-3", "property": "electric field gradients and quadrupole couplings", "method": {"name": "r²SCAN", "program": "dft", "known_error": "In our tests on 74 crystals, 83 quadrupole couplings of various elements lay typically 10% from the measured ones, and within 25% four times in five, though small ones can be far off."}, "notes": ["The gradients are for atoms at rest. Vzz is the tensor's principal value of largest size. A coupling is the size of eQVzz/h, for the isotope's tabulated quadrupole moment Q (Stone, IAEA, INDC(NDS)-0833, 2021).", "Spin–orbit coupling is left out, which can move the gradients at and beside Sn. In our tests it moved some heavy elements' by next to nothing, and Bi's in Bi₂Se₃ by over half."], "caution": "Some of these results are doubtful; see the notes after them.", "structure": {"cell": {"a": 9.891}, "sites": [["Y", "24g", 0, 0.1882, 0.3015], ["Cu", "12e", 0.1221, 0, 0.5], ["Sn", "2a", 0, 0, 0]], "relaxed_in": "r²SCAN", "starting_structure": "a calculated one from the Alexandria database"}, "values": {"sites": {"Y": {"Vzz_1e21_V_per_m2": -4.36, "asymmetry": 0.15}, "Cu": {"Vzz_1e21_V_per_m2": 6.42, "asymmetry": 0.83, "Vzz_axis": "along ⟨100⟩", "isotope": "63Cu", "quadrupole_coupling_size_MHz": 34.2, "highest_NQR_line_MHz": 18.9}, "Sn": {"Vzz_1e21_V_per_m2": 0.0}}}, "ground_state": {"method": "r²SCAN", "program": "dft", "energy_above_hull_meV_per_atom": 13, "magnetic_order": "none"}, "notes_on_the_results": {"notes": ["By Löwdin's projections, Cu's d orbitals hold 9.67 electrons, and dxy + dx²−y² − (dxz + dyz)/2 − dz² is +0.02, with z along the axis of Vzz. These counts move charge from anions to cations, so they compare only between sites with like neighbours, and to about 0.03 electron. A positive imbalance makes Vzz more positive, but uneven p orbitals, which aren't counted, often outweigh it.", "At Y, a coarser mesh of k-points may change the gradient by up to a quarter, or by 0.04 × 10²¹ V/m² where it is small.", "Where the asymmetry is near 1, Vzz's sign and axis say little."]}, "run_times": {"this_property": ["r²SCAN single point with electric field gradients, 2 runs (19 atoms): 9 s (6×6×6 k-mesh) and 11 s (8×8×8 k-mesh) on 16 vCPUs (AMD EPYC).", "r²SCAN single point (19 atoms, 6×6×6 k-mesh): 16 s on 16 vCPUs (AMD EPYC).", "Together these used 9.6 vCPU-minutes."]}}